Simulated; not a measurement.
{"step": "MoHCp(CO)3* → MoCp(CO)3* + H*", "abbreviations": {"Cp": "cyclopentadienyl, C5H5"}, "face": "Mo(110)", "about": "Part of a network of reactions for the thermal atomic layer deposition of Mo on itself. The slab was cut from the crystal at rev-vdW-DF2's lattice (a = 3.149 Å), and is 6.7 Å thick, with its lowest 50% of atoms held. In rev-vdW-DF2's tests of this slab with Cl, CO and an adatom, a finer k-mesh than the energies' moved an energy of adsorption by up to 0.03 eV (1.5%), a wider cell (where the site was the same) by 0.02 eV (0.8%), and more held layers by 0.02 eV (0.9%), where the percentages are of those energies' mean size. ", "method": "Plane-wave PAW DFT in our DFT code. rev-vdW-DF2 made the structures and vibrations, from starts that learned potentials proposed, and r²SCAN+rVV10, optB88-vdW and RPBE are single points on those structures. optB88-vdW is close kin to rev-vdW-DF2, so their agreement shows little, and RPBE has no dispersion, so it binds large fragments too weakly. A star marks what is adsorbed. Each fragment is alone in its cell on a clean face, where a film that grows is crowded and rough. Energies are electronic, with no zero-point energy unless they say so. The slab is Mo100, with its lowest 50 atoms held, in a cell of 1.75 nm² by 25 Å, with a dipole correction. Its k-mesh is 2×2 shifted for structures and 3×3 for energies, which are extrapolated from a Gaussian smearing of 0.2 eV. Each energy had a search for lower electronic states. rev-vdW-DF2's also tested for a magnet, and the other methods have spin only where it found one. Wavenumbers are with the slab held still, so by the reduced mass the stretch of a bond to one of its atoms is too low, by up to about half where that atom is much the lighter. Reactants and products are each at their lowest found, and apart, from runs that aren't among those timed here. For a metal complex that any cycle doses, a whole silane, H2, O2, O3 and N2O, that is only among the forms in which it lands from the gas. Free molecules and solids were relaxed in rev-vdW-DF2 too, in cells and meshes of their own, and each method has one cutoff for them and the slab. Atoms count as bonded within 1.22 times the sum of their covalent radii plus 0.1 Å, and hollows of different stacking aren't told apart.", "search": "The learned potential PET-MAD began 18 scans and 40 guesses with the bonds half made, and refined the lowest, which it also tried at 24 other places. Another learned potential climbed from 32 copies of the lowest tops. DFT tried 2 of the lowest paths, and a lower one may exist. Moves between sites and conformers are taken to be faster than the step. One calculator jumped between all these structures, which is the likely cause of any warning on its trajectory's energy.", "known_errors": ["Against 15 barriers of small molecules on Ru, Rh, Ir and NiAl, derived from measurements (three are those of functionals that match molecular beams, one of them RPBE), the mean absolute error was 0.41 eV (46% of the mean size) in rev-vdW-DF2, 0.50 (55%) in r²SCAN+rVV10, 0.35 (39%) in optB88-vdW and 0.16 (18%) in RPBE. On average rev-vdW-DF2 put the 7 from the gas 0.56 eV (77%) too low, the 5 splittings on the surface 0.29 eV (31%) too low and the 3 recombinations 0.28 eV (22%) too high. In rev-vdW-DF2, 29 differences between them of over 0.2 eV (0.87 on average) were 58% off, and 86% had the right sign. So rev-vdW-DF2 missed our pass mark (0.2 eV and 25%, with differences under 50% off and 85% right in sign). RPBE met it. Trends between faces are barely tested. No measured case had a halogen, a precursor or a large ligand, or was on Mo or a silicide.", "In all 26 whole reactions that were checked against tabulated enthalpies (of metal halides, carbonyls and RuO₄), all four methods put the way from the gaseous precursor to the film too far uphill, by a mean 1.6 to 1.9 eV a molecule (47% to 57% of the mean size). Their spread doesn't show this error, and how it's shared among the steps is unknown.", "A random 162 steps were searched again on PET-MAD alone, about three times as hard and from another seed. In rev-vdW-DF2 its top was over 0.1 eV lower (about 14% of a typical barrier) in 24, and that much higher in 11. Only 10 of the lower ones were converged saddles that lead to the products, and those were at most 0.5 eV lower.", "As a test of the program alone, VASP made r²SCAN+rVV10 single points on the same structures for 1099 steps of smaller fragments without spin. Its barriers differed from our DFT code's by a mean 0.004 eV (0.6% of their mean size), and by at most 0.03."], "outcome": "The top is a saddle that was converged on DFT's forces, with a negative curvature along its mode. DFT relaxations from its two sides gave the structures before and after it. Those could stop at 0.05 eV/Å, so either may be a shelf and no true minimum.", "top_above_the_reactants_eV": {"rev-vdW-DF2": 0.01, "r²SCAN+rVV10": 0.01, "optB88-vdW": 0.01, "RPBE": 0.01, "range": "0.00 eV, of values near zero (0.00 eV without RPBE)"}, "top_above_the_free_molecule_eV": {"rev-vdW-DF2": -5.47, "r²SCAN+rVV10": -5.97, "optB88-vdW": -5.22, "RPBE": -2.88, "range": "3.09 eV, 63% of their mean size (0.75 eV without RPBE)", "signs": "agree"}, "reaction_energy_eV": {"rev-vdW-DF2": -1.09, "r²SCAN+rVV10": -1.2, "optB88-vdW": -1.07, "RPBE": -1.14, "range": "0.13 eV, 12% of their mean size (0.13 eV without RPBE)", "signs": "agree"}, "rates": {"about": "By transition-state theory, at kT/h over the highest in free energy of the top and the two sides, with no tunnelling, diffusion or count of equivalent paths. Where two fragments meet, a constant is per site, and is to be multiplied by both coverages. The adsorbate's atoms vibrate harmonically on a rigid slab, with imaginary modes and those under 50 cm⁻¹ raised to that, which understates the entropy of what is loosely bound.", "°C": [200, 300, 400], "forward": {"rev-vdW-DF2_zero_point_change_to_the_top_eV": -0.04, "rev-vdW-DF2_prefactor_over_the_top_at_300_°C_per_s": "7.5e+12", "log10_rate_constant_per_s": {"rev-vdW-DF2": [13.0, 13.1, 13.1], "r²SCAN+rVV10": [13.0, 13.1, 13.1], "optB88-vdW": [13.0, 13.1, 13.1], "RPBE": [13.0, 13.1, 13.1], "range": [0.0, 0.0, 0.0], "range_without_RPBE": [0.0, 0.0, 0.0]}}, "backward": {"rev-vdW-DF2_zero_point_change_to_the_top_eV": -0.04, "rev-vdW-DF2_prefactor_over_the_top_at_300_°C_per_s": "1.1e+13", "log10_rate_constant_per_s": {"rev-vdW-DF2": [1.6, 3.7, 5.2], "r²SCAN+rVV10": [0.4, 2.7, 4.4], "optB88-vdW": [1.7, 3.8, 5.3], "RPBE": [1.1, 3.3, 4.8], "range": [1.3, 1.1, 0.9], "range_without_RPBE": [1.3, 1.1, 0.9]}}, "from_the_gas": {"about": "Of an ideal gas that is trapped at every collision, and then either leaves or takes this step, on 15 sites a nm².", "collisions_per_site_and_s_at_10_Pa": [5100.0, 4700.0, 4300.0], "log10_chance_per_collision": {"rev-vdW-DF2": [0.0, 0.0, 0.0], "r²SCAN+rVV10": [0.0, 0.0, 0.0], "optB88-vdW": [0.0, 0.0, 0.0], "RPBE": [0.0, 0.0, 0.0], "range": [0.0, 0.0, 0.0], "range_without_RPBE": [0.0, 0.0, 0.0]}}}, "in_rev-vdW-DF2": {"apart": {"MoHCp(CO)3*": "Mo to 3 Mo; C to 3 Mo (×2); O to 2 Mo (×2); C to 2 Mo; O to 1 Mo; H to 1 Mo", "MoCp(CO)3*": "Mo to 3 Mo; C to 3 Mo (×3); O to 1 Mo; O to 2 Mo (×2)", "H*": "H to 3 Mo"}, "along_the_path": {"before": {"eV_against_the_top_on_the_structures_mesh": -0.01, "parting_Mo1–H18_Å": 1.92, "bonded": "Mo to 3 Mo; C to 3 Mo (×2); O to 2 Mo (×2); C to 2 Mo; O to 1 Mo; H to 1 Mo"}, "top": {"eV_against_the_top_on_the_structures_mesh": 0.0, "parting_Mo1–H18_Å": 2.08, "bonded": "Mo to 3 Mo; C to 3 Mo (×2); O to 2 Mo (×2); C to 2 Mo; O to 1 Mo; H to 1 Mo"}, "after": {"eV_against_the_top_on_the_structures_mesh": -1.12, "parting_Mo1–H18_Å": 3.87, "bonded": "Mo to 3 Mo; C to 3 Mo (×3); O to 2 Mo (×2); O to 1 Mo; H to 3 Mo"}}, "at_the_top": {"bonds_to_the_slab_Å": {"Mo1–Mo(s)": [2.85, 2.9, 2.93], "C12–Mo(s)": [2.13, 2.22, 2.37], "O13–Mo(s)": [2.15, 2.26], "C14–Mo(s)": [2.11, 2.27], "O15–Mo(s)": [2.17], "C16–Mo(s)": [2.17, 2.29, 2.33], "O17–Mo(s)": [2.14, 2.29], "H18–Mo(s)": [1.83]}, "own_bonds_Å": {"Mo1–C2": 2.32, "Mo1–C4": 2.35, "C2–C4": 1.43, "Mo1–C6": 2.35, "C4–C6": 1.42, "Mo1–C8": 2.32, "C6–C8": 1.43, "Mo1–C10": 2.31, "C2–C10": 1.43, "C8–C10": 1.43, "Mo1–C12": 2.06, "C12–O13": 1.36, "Mo1–C14": 2.15, "C14–O15": 1.26, "Mo1–C16": 2.04, "C16–O17": 1.36, "Mo1–H18": 2.08}, "bader_charge_e": -2.78, "bader_charges_e": {"Mo1": 1.33, "C2": -0.12, "C4": -0.11, "C6": -0.12, "C8": -0.12, "C10": -0.12, "C12": -0.25, "O13": -1.07, "C14": 0.12, "O15": -1.11, "C16": -0.25, "O17": -1.08}, "work_function_eV": {"clean": 4.84, "with_it": 4.3}, "d_band_centre_of_the_bonded_atoms_when_clean_eV": -0.2, "largest_move_of_a_slab_atom_Å": 0.21, "wavenumbers_cm-1": "382i 50 65 73 107 143 153 182 228 243 275 300 311 338 350 352 370 374 383 412 452 467 496 522 592 597 613 684 811 820 822 824 841 904 910 997 1001 1039 1049 1052 1060 1109 1247 1345 1347 1350 1412 1415 1429 3136 3139 3149 3152 3159", "structure_Å": "Mo1 0.00 0.00 2.43; C2 1.11 0.65 4.36; H3 1.93 1.36 4.31; C4 -0.27 0.97 4.56; H5 -0.68 1.96 4.67; C6 -1.01 -0.25 4.54; H7 -2.09 -0.34 4.63; C8 -0.09 -1.32 4.34; H9 -0.34 -2.38 4.26; C10 1.22 -0.77 4.24; H11 2.14 -1.33 4.06; C12 0.03 -1.81 1.43; O13 0.45 -3.07 1.75; C14 -1.20 1.66 1.79; O15 -2.30 2.13 2.20; C16 1.69 0.63 1.49; O17 3.02 0.68 1.77; H18 -1.97 -0.42 1.93; Mo(s) -1.67 -0.76 0.15; Mo(s) 1.13 -0.76 -0.07; Mo(s) 0.18 1.86 0.21; Mo(s) -0.78 -3.30 0.01; Mo(s) 1.99 -3.36 0.12; Mo(s) -2.65 1.95 0.06; Mo(s) 2.91 1.90 0.02; Mo(s) 3.86 -0.69 0.12"}}, "notes": ["Whatever has over nine atoms other than H is in a wider cell than the rest. Each energy is taken against its own cell's clean slab."], "doubts": ["Some of these results are doubtful; see the notes after them."], "notes_on_the_results": {"doubts": ["On PET-MAD the molecule broke as it landed in 49 of 112 tries, so it probably also has a faster way to split than this one."]}, "run_times": ["a search for a fragment's poses with the learned potential PET-MAD (118 atoms): 1,747 s on 16 vCPUs (AMD EPYC).", "a search for a step's saddles with the learned potential PET-MAD (118 atoms): 792 s on 16 vCPUs (AMD EPYC).", "rev-vdW-DF2 search for a saddle and its ends in our DFT code, with the learned potential PET-MAD choosing the steps, 2 runs (118 atoms): 1,363 to 1,441 s each on 16 vCPUs (AMD EPYC).", "rev-vdW-DF2 relaxation of a slab in our DFT code (100 atoms): 112 s on 16 vCPUs (AMD EPYC).", "rev-vdW-DF2 single point on a slab in our DFT code, with a search for lower electronic states, 3 runs (100 to 118 atoms): 64 to 1,643 s each on 16 vCPUs (AMD EPYC, Intel Xeon).", "r²SCAN+rVV10 single point on a slab in our DFT code, with a search for lower electronic states, 2 runs (100 to 118 atoms): 253 to 1,649 s each on 16 vCPUs (AMD EPYC, Intel Xeon).", "optB88-vdW single point on a slab in our DFT code, with a search for lower electronic states, 2 runs (100 to 118 atoms): 78 to 118 s each on 16 vCPUs (AMD EPYC).", "RPBE single point on a slab in our DFT code, with a search for lower electronic states, 2 runs (100 to 118 atoms): 63 to 192 s each on 16 vCPUs (AMD EPYC, Intel Xeon).", "searches for saddles and their ends with a learned potential, and not DFT (118 atoms): 32 s on one shared H100.", "rev-vdW-DF2 force constants of an adsorbate by finite differences in our DFT code, 3 runs (118 atoms): 1,417 to 2,160 s each on 16 vCPUs (AMD EPYC, Intel Xeon)."]}